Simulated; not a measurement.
{"formula": "AgGaCr2O8·2H2O", "space_group": "P-1", "property": "electric field gradients and quadrupole couplings", "method": {"name": "r²SCAN", "program": "dft", "known_error": "In our tests on 74 crystals, 83 quadrupole couplings of various elements lay typically 10% from the measured ones, and within 25% four times in five, though small ones can be far off."}, "notes": ["The gradients are for atoms at rest. Vzz is the tensor's principal value of largest size. A coupling is the size of eQVzz/h, for the isotope's tabulated quadrupole moment Q (Stone, IAEA, INDC(NDS)-0833, 2021). A site's number counts its element's sites in the structure's order.", "Our tests had no ²H. Where water or a CH₃, NH₃ or NH₄ group turns, a measured coupling is an average, and can be far smaller.", "The remaining notes are on the crystal's structure and ground state.", "The gap in r²SCAN is typically 20 to 30% too narrow, by our tests."], "caution": "Some of these results are doubtful; see the notes after them.", "structure": {"cell": {"a": 5.423, "b": 5.892, "c": 7.229, "alpha": 111.58, "beta": 90.4, "gamma": 116.31}, "sites": [["Ag", "1a", 0, 0, 0], ["Ga", "1b", 0, 0, 0.5], ["Cr", "2i", 0.4036, 0.7718, 0.1964], ["O", "2i", 0.1694, 0.3977, 0.5665], ["O", "2i", 0.2401, 0.0713, 0.7417], ["O", "2i", 0.2721, 0.486, 0.2281], ["O", "2i", 0.2837, 0.9813, 0.3377], ["O", "2i", 0.3138, 0.7028, 0.9624], ["H", "2i", 0.2358, 0.4702, 0.464], ["H", "2i", 0.2551, 0.5367, 0.7072]], "relaxed_in": "r²SCAN", "starting_structure": "a calculated one from the Open Quantum Materials Database"}, "values": {"sites": {"Ag": {"Vzz_1e21_V_per_m2": 7.77, "asymmetry": 0.72}, "Ga": {"Vzz_1e21_V_per_m2": 0.77, "asymmetry": 0.77, "Vzz_axis": "at 34° to its shortest bond (to O)", "isotope": "69Ga", "quadrupole_coupling_size_MHz": 3.17, "highest_NQR_line_MHz": 1.74}, "Cr": {"Vzz_1e21_V_per_m2": -0.86, "asymmetry": 0.76, "isotope": "53Cr", "quadrupole_coupling_size_MHz": 3.12, "highest_NQR_line_MHz": 1.7}, "O1": {"Vzz_1e21_V_per_m2": -15.8, "asymmetry": 0.47, "isotope": "17O", "quadrupole_coupling_size_MHz": 9.77, "highest_NQR_line_MHz": 2.82}, "O2": {"Vzz_1e21_V_per_m2": 5.24, "asymmetry": 0.82, "isotope": "17O", "quadrupole_coupling_size_MHz": 3.24, "highest_NQR_line_MHz": 0.883}, "O3": {"Vzz_1e21_V_per_m2": 2.55, "asymmetry": 0.66, "isotope": "17O", "quadrupole_coupling_size_MHz": 1.58, "highest_NQR_line_MHz": 0.442}, "O4": {"Vzz_1e21_V_per_m2": 5.89, "asymmetry": 0.55, "isotope": "17O", "quadrupole_coupling_size_MHz": 3.65, "highest_NQR_line_MHz": 1.04}, "O5": {"Vzz_1e21_V_per_m2": 3.31, "asymmetry": 0.68, "isotope": "17O", "quadrupole_coupling_size_MHz": 2.05, "highest_NQR_line_MHz": 0.572}, "H1": {"Vzz_1e21_V_per_m2": 3.41, "asymmetry": 0.15, "isotope": "2H", "quadrupole_coupling_size_MHz": 0.236, "highest_NQR_line_MHz": 0.185}, "H2": {"Vzz_1e21_V_per_m2": 3.33, "asymmetry": 0.15, "isotope": "2H", "quadrupole_coupling_size_MHz": 0.23, "highest_NQR_line_MHz": 0.181}}}, "ground_state": {"method": "r²SCAN", "program": "dft", "energy_above_hull_meV_per_atom": 0, "magnetic_order": "none"}, "notes_on_the_results": {"notes": ["By Löwdin's projections, Ga's p orbital along the axis of Vzz holds 0.42 electrons, and the two across it 0.42 each on average. These counts move charge from anions to cations, so they compare only between sites with like neighbours, and to about 0.03 electron. In our tests an imbalance of under 0.2 electron followed the gradient poorly.", "Where the asymmetry is near 1, Vzz's sign and axis say little."]}, "run_times": {"this_property": ["r²SCAN single point with electric field gradients (18 atoms, 224 k-points): 21 s on 16 vCPUs (Intel Xeon).", "r²SCAN single point (18 atoms, 224 k-points): 25 s on 16 vCPUs (Intel Xeon).", "Together these used 12 vCPU-minutes."]}}